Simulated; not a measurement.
{"formula": "Ba3Fe3NbSi2O14", "space_group": "P321", "property": "refractive index and optical absorption", "method": {"name": "r²SCAN+U by independent particles, moved to HSE06's gap, without excitons, local fields, phonons or spin–orbit coupling", "program": "dft", "known_error": "We have no test on magnets, and in our tests on 54 other crystals with direct gaps over 1.2 eV, it missed the refractive index measured below the gap by 3% on average."}, "notes": ["In a magnet one shift for all transitions is crude, and those within an ion's own shell, which colour many such crystals, are missing.", "The onsets share the error of HSE06's gap. In our tests on 44 magnetic insulators of 3d metals, HSE06 missed the measured gap, mostly an edge of absorption, by 0.7 eV on average, and was usually too wide.", "The remaining notes are on the crystal's structure and ground state.", "In our tests on oxides, the gap in r²SCAN with a U missed measured ones by 0.5 eV on average, and was about as often too wide as too narrow.", "r²SCAN+U can choose the wrong magnetic order, or give one to a crystal that really has none."], "caution": "Some of these results are doubtful; see the notes after them.", "structure": {"cell": {"a": 8.577, "c": 5.249}, "sites": [["Ba", "3e", 0.4317, 0, 0], ["Fe", "3f", 0.7478, 0, 0.5], ["Nb", "1a", 0, 0, 0], ["Si", "2d", "1/3", "2/3", 0.5234], ["O", "2d", "1/3", "2/3", 0.219], ["O", "6g", 0.1007, 0.2158, 0.2239], ["O", "6g", 0.1769, 0.7016, 0.6476]], "relaxed_in": "r²SCAN+U (U = 2.5 eV on Fe)", "starting_structure": "a calculated one from the Materials Project"}, "values": {"refractive_index_at_long_wavelengths": 1.89, "electronic_permittivity": 3.58, "refractive_index_at_589_nm": 1.94, "refractive_index_at_589_nm_by_polarisation": {"across c": 1.92, "along c": 1.98}, "birefringence_at_long_wavelengths": 0.06, "birefringence_at_589_nm": 0.07, "abbe_number": 26, "onset_of_direct_absorption_at_1_per_μm_eV": 4.27, "onset_above_band_gap_eV": 0.25, "onset_of_direct_absorption_at_10_per_μm_eV": 4.56, "direct_absorption_at_589_nm_per_μm": 0, "efficiency_of_an_ideal_solar_cell_0.5_μm_thick_by_direct_absorption_percent": 0.0}, "ground_state": {"method": "r²SCAN+U", "program": "dft", "energy_above_hull_meV_per_atom": 3, "magnetic_order": "ferrimagnetic", "kind_of_order_is_decided_in_this_method": false}, "notes_on_the_results": {"notes": ["Every transition is moved up by 1.10 eV, which makes the least direct gap 4.23 eV, as in HSE06. The band gap in HSE06 is 4.02 eV, and without a phonon or the flip of a spin nothing is absorbed between the two.", "The transition across r²SCAN+U's least direct gap, at Γ, is weak: its Kane energy 2|p|²/m is 0.05 eV, as a mean over polarisations (0.07 across c and 0.00 along c). The first transition at that point whose mean Kane energy is 1 eV or more lies 1.86 eV higher.", "The polarisations' onsets lie close together: their spread, from where one reaches 1 per μm to where all do, is 0.07 eV.", "Up to 11 eV, the mean ε₂, smoothed, has peaks of 2.9 at 5.4 eV and 2.8 at 6.3 eV.", "The order of its spins splits polarisations that the given structure makes alike, so the spread of the onsets is unsure, and the birefringence may owe something to that order.", "The remaining notes are on the crystal's structure and ground state.", "The magnetic order is undecided, since most of the net moment is that of Fe spins, alone or in chains or layers, on which the other spins' couplings largely cancel, and no order was obtained that differs only in that these alternate.", "A non-collinear magnetic order, of which none was calculated, is likely to be lower."]}, "run_times": {"this_property": ["HSE06 single point with band energies (23 atoms, 36 k-points, bands at 2 k-points, spin-polarised): 7.0 min on 16 vCPUs (AMD EPYC).", "r²SCAN+U single point with independent-particle optics, 2 runs (23 atoms, 144 k-points, spin-polarised): 2.4 min (1 k-point for the optics, 72 empty bands) and 23 min (106 empty bands) on 16 vCPUs (AMD EPYC).", "Together these used 8.7 vCPU-hours."]}}